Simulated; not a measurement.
{"formula": "BaAgF4", "space_group": "I4/mcm", "property": "orbital make-up of the electronic states", "method": {"name": "r²SCAN, with Löwdin's projections of the states", "program": "our DFT code", "known_error": "In our tests on 61 crystals, our DFT code and VASP agreed within 0.05 eV on a centre and 1 point on a share nine times in ten, but another choice of orbitals often changes a share by 10 to 60% of itself, and typically moves a centre by 0.1 eV, or by 0.3 for an early metal's d and 0.7 for a metal's p."}, "notes": ["Our DFT code projects the states on free atoms' orbitals, made orthogonal by Löwdin's method, and our own script averages over energy, so counts and shares are approximate.", "A shell's centre is the mean energy of the middle 80% of its filled states, over all its element's atoms, and its marks are the means around their 10% and 90% points. Its count includes its share of the bonds, so a formally empty shell has one too.", "What a shell has below the lowest energy that is counted, as in the 2s bands of N, O and F, is left out, so its count can be short.", "Energies are from the valence-band top, and states are counted down to −12 eV, or −17 for Ba 5p. A shell may have gaps between its marks, so its centre is a mean and needn't be a level. Weight in a distant band can pull a mark far out, and the centre too.", "The shares of the highest filled and the lowest empty state are means over any states that are degenerate with them. Those within 0.3 eV can differ, since a flatter band nearby can outweigh that state.", "The rest of the states lies in shells that aren't named, such as most elements' outer s, or in no orbital, as between the atoms. Most metals' empty p shells aren't projected on, so their neighbours' counts and shares take in part of that weight.", "The empty d shell of Ba is projected on for the shares, and not for the counts.", "The d shell of Ba is wide enough to take in part of the neighbours' states, so its weight in the filled states can be too high.", "These states are calculated without spin–orbit coupling, which would split Ba 5p.", "The remaining notes are on the crystal's structure and ground state.", "r²SCAN can choose the wrong magnetic order, or give one to a crystal that really has none."], "caution": "The crystal's structure or ground state is in some doubt; see the notes after the results.", "structure": {"cell": {"a": 6.078, "c": 11.474}, "sites": [["Ag", "4d", 0, 0.5, 0], ["Ba", "4a", 0, 0, 0.25], ["F", "16l", 0.1766, 0.6766, 0.125]], "relaxed_in": "r²SCAN", "starting_structure": "a calculated one, made by putting other elements into a structure from the Materials Project or the Crystallography Open Database and relaxing it with the learned potential PET-OMat"}, "values": {"filled_shells": {"Ag 4d": {"electrons_per_atom": 9.3, "centre_eV": -2.52, "lower_mark_eV": -4.6, "upper_mark_eV": -1.0}, "Ba 5p": {"electrons_per_atom": 5.9, "centre_eV": -9.76, "lower_mark_eV": -9.9, "upper_mark_eV": -8.2}, "F 2p": {"electrons_per_atom": 5.7, "centre_eV": -2.81, "lower_mark_eV": -4.4, "upper_mark_eV": -1.4}}, "shares_within_0.3_eV_of_the_valence_band_top_percent": {"F 2p": 51, "Ag 4d": 45, "Ba 5d": 1, "the rest": 3}, "shares_within_0.3_eV_of_the_conduction_band_bottom_percent": {"Ag 4d": 57, "F 2p": 38, "Ba 5d": 1, "the rest": 3}, "shares_of_the_highest_filled_state_percent": {"F 2p": 52, "Ag 4d": 44, "Ba 5d": 1, "the rest": 3}, "shares_of_the_lowest_empty_state_percent": {"Ag 4d": 58, "F 2p": 37, "Ba 5d": 2, "the rest": 3}}, "ground_state": {"method": "r²SCAN", "program": "our DFT code", "energy_above_hull_meV_per_atom": 0, "magnetic_order": "antiferromagnetic"}, "notes_on_the_results": {"notes": ["The highest energy at which Ba 5p holds most of the states is −9.51 eV, and the next band begins 3.95 eV above that.", "The remaining notes are on the crystal's structure and ground state.", "Without a U, the gap in r²SCAN of a compound with moments on an open d shell can be several times too narrow."]}, "run_times": {"this_property": ["Our DFT code, r²SCAN single point with density of states, 2 runs (24 atoms, 48 k-points, 405-point k-mesh for the density of states, spin-polarised): 40 to 44 s each on 16 vCPUs (AMD EPYC).", "Of these, the runs added for the analysis of the shells (methods run: r²SCAN) used 12 vCPU-minutes.", "Of these, the runs added for the analysis of the band edges (methods run: r²SCAN) used 11 vCPU-minutes.", "A calculation may also rest on runs that weren't added for it."]}}